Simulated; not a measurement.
{"series": "Core levels of the products of the adsorption of the compounds M(NMe2)4 on Ru(0001), with a full layer of H in fcc hollows", "what_changes": "the central atom M", "about": "These values are gathered from the members' own records, and the series may have further members that aren't given here. A pair of members is compared in the methods that have both. The methods disagree on it if two put it in opposite orders, each by more than any stated margin, and it's otherwise too close to tell if one is within that margin. Signs are counted likewise. A percentage is null where the mean size is within the margin. Agreement between methods doesn't show that they're right.", "quantities": [{"quantity": "shift of the named atom's line from the free molecule's, in eV", "methods_and_checks": ["Plane-wave PAW DFT in VASP 6.6.1, as the difference of total energies with and without a core hole, corrected on a surface for the hole's periodic images. Each functional takes the same structure, which r²SCAN+rVV10 in our DFT code relaxed, mostly from a learned potential's proposal. Each element's binding energies are tied to one measured line, so the functionals' agreement on their size shows little, and it's their changes between members that test them. The runs have a frozen core, and on our test molecules r²SCAN's 2p shifts of Al, Si, P and S were on average 6 to 7% larger than all-electron PySCF's, by up to 0.6 eV, and some metals' were off by as large a share or more. A small shift whose initial- and final-state parts nearly cancel can be off by a larger one. A member with unlike atoms of an element gives the sort that its note names. Unless the quantity names an element, that atom can be of another element from one member to the next, as the one that binds comes first. Outside metals each face has its own zero, its vacuum level, so a change of binding energy between faces includes that of their potentials, and spectra wouldn't show it as it stands. Members can differ in their site and coverage, and their own records have the known errors."], "members": [{"member": "Ti(NMe2)4", "note": "2p3/2 of Ti in C8H25N4Ti (which has no bond to the surface), bonded to 4 N; counted from free Ti(NMe2)4's Ti bonded to 4 N; its own record has a doubt; its sort is unchecked against measurements. The runs have no spin, and for such a Ti cases with and without spin compare poorly.", "RPBE": -0.04, "PBEsol": 0.18}, {"member": "Mo(NMe2)4", "note": "3d5/2 of Mo in C8H25MoN4, bonded to 4 N, and to Ru of the surface; counted from free Mo(NMe2)4's Mo bonded to 4 N; its sort is unchecked against measurements", "r²SCAN": 0.86, "RPBE": 0.72, "PBEsol": 0.93}, {"member": "Sn(NMe2)4", "note": "3d5/2 of Sn in C6H18N3Sn, bonded to 3 N, and to Ru of the surface; counted from free Sn(NMe2)4's Sn bonded to 4 N; its sort is unchecked against measurements", "r²SCAN": -1.22, "RPBE": -1.28, "PBEsol": -1.14}]}, {"quantity": "N 1s binding energy from the Fermi level, in eV", "methods_and_checks": ["Plane-wave PAW DFT in VASP 6.6.1, as the difference of total energies with and without a core hole, corrected on a surface for the hole's periodic images. Each functional takes the same structure, which r²SCAN+rVV10 in our DFT code relaxed, mostly from a learned potential's proposal. Each element's binding energies are tied to one measured line, so the functionals' agreement on their size shows little, and it's their changes between members that test them. The runs have a frozen core, and on our test molecules r²SCAN's 2p shifts of Al, Si, P and S were on average 6 to 7% larger than all-electron PySCF's, by up to 0.6 eV, and some metals' were off by as large a share or more. A small shift whose initial- and final-state parts nearly cancel can be off by a larger one. A member with unlike atoms of an element gives the sort that its note names. Unless the quantity names an element, that atom can be of another element from one member to the next, as the one that binds comes first. Outside metals each face has its own zero, its vacuum level, so a change of binding energy between faces includes that of their potentials, and spectra wouldn't show it as it stands. Members can differ in their site and coverage, and their own records have the known errors."], "members": [{"member": "Ti(NMe2)4", "note": "1s of N in C8H25N4Ti (which has no bond to the surface), bonded to H, 2 C and Ti; its own record has a doubt; its sort is unchecked against measurements. With a hole in every cell the work function is under 2 eV, so the species probably draws too many electrons.", "r²SCAN": 400.85, "RPBE": 400.8, "PBEsol": 400.79}, {"member": "Mo(NMe2)4", "note": "1s of N in C8H25MoN4, bonded to H, 2 C and Mo; its sort is unchecked against measurements", "r²SCAN": 399.59, "RPBE": 399.59, "PBEsol": 399.63}, {"member": "Sn(NMe2)4", "note": "1s of N in C6H18N3Sn, bonded to 2 C and Sn, and to Ru of the surface; its sort is unchecked against measurements", "r²SCAN": 397.51, "RPBE": 397.59, "PBEsol": 397.79}], "agreement": {"margin": 0.1, "all methods": {"on_each_member's_sign": {"agree": 3, "disagree": 0}, "on_each_pair's_order": {"agree": 3, "disagree": 0}}, "RPBE against r²SCAN": {"on_each_member's_sign": {"agree": 3, "disagree": 0}, "on_each_pair's_order": {"agree": 3, "disagree": 0}, "mean_difference": 0.01, "mean_absolute_difference_as_percent_of_the_mean_size": 0.0, "mean_absolute_difference_in_changes_between_members_as_percent_of_their_mean_size": 3.9}, "PBEsol against r²SCAN": {"on_each_member's_sign": {"agree": 3, "disagree": 0}, "on_each_pair's_order": {"agree": 3, "disagree": 0}, "mean_difference": 0.0867, "mean_absolute_difference_as_percent_of_the_mean_size": 0.0, "mean_absolute_difference_in_changes_between_members_as_percent_of_their_mean_size": 10.2}}}, {"quantity": "C 1s binding energy from the Fermi level, in eV", "methods_and_checks": ["Plane-wave PAW DFT in VASP 6.6.1, as the difference of total energies with and without a core hole, corrected on a surface for the hole's periodic images. Each functional takes the same structure, which r²SCAN+rVV10 in our DFT code relaxed, mostly from a learned potential's proposal. Each element's binding energies are tied to one measured line, so the functionals' agreement on their size shows little, and it's their changes between members that test them. The runs have a frozen core, and on our test molecules r²SCAN's 2p shifts of Al, Si, P and S were on average 6 to 7% larger than all-electron PySCF's, by up to 0.6 eV, and some metals' were off by as large a share or more. A small shift whose initial- and final-state parts nearly cancel can be off by a larger one. A member with unlike atoms of an element gives the sort that its note names. Unless the quantity names an element, that atom can be of another element from one member to the next, as the one that binds comes first. Outside metals each face has its own zero, its vacuum level, so a change of binding energy between faces includes that of their potentials, and spectra wouldn't show it as it stands. Members can differ in their site and coverage, and their own records have the known errors."], "members": [{"member": "Ti(NMe2)4", "note": "1s of C in C8H25N4Ti (which has no bond to the surface), bonded to 3 H and N; its own record has a doubt; its sort is unchecked against measurements. With a hole in every cell the work function is under 2 eV, so the species probably draws too many electrons.", "r²SCAN": 286.85, "RPBE": 286.78, "PBEsol": 286.66}, {"member": "Mo(NMe2)4", "note": "1s of C in C8H25MoN4, bonded to 3 H and N; its sort is unchecked against measurements", "r²SCAN": 285.59, "RPBE": 285.57, "PBEsol": 285.54}, {"member": "Sn(NMe2)4", "note": "1s of C in C6H18N3Sn, bonded to 3 H and N; its own record has a doubt; its sort is unchecked against measurements. With a hole in every cell the work function is under 2 eV, so the species probably draws too many electrons.", "r²SCAN": 285.37, "RPBE": 285.44, "PBEsol": 285.4}], "agreement": {"margin": 0.1, "all methods": {"on_each_member's_sign": {"agree": 3, "disagree": 0}, "on_each_pair's_order": {"agree": 3, "disagree": 0}}, "RPBE against r²SCAN": {"on_each_member's_sign": {"agree": 3, "disagree": 0}, "on_each_pair's_order": {"agree": 3, "disagree": 0}, "mean_difference": -0.00667, "mean_absolute_difference_as_percent_of_the_mean_size": 0.0, "mean_absolute_difference_in_changes_between_members_as_percent_of_their_mean_size": 9.5}, "PBEsol against r²SCAN": {"on_each_member's_sign": {"agree": 3, "disagree": 0}, "on_each_pair's_order": {"agree": 3, "disagree": 0}, "mean_difference": -0.07, "mean_absolute_difference_as_percent_of_the_mean_size": 0.0, "mean_absolute_difference_in_changes_between_members_as_percent_of_their_mean_size": 14.9}}}, {"quantity": "shift from the substrate's own line, of a surface atom that the species has changed, in eV", "methods_and_checks": ["Plane-wave PAW DFT in VASP 6.6.1, as the difference of total energies with and without a core hole, corrected on a surface for the hole's periodic images. Each functional takes the same structure, which r²SCAN+rVV10 in our DFT code relaxed, mostly from a learned potential's proposal. Each element's binding energies are tied to one measured line, so the functionals' agreement on their size shows little, and it's their changes between members that test them. The runs have a frozen core, and on our test molecules r²SCAN's 2p shifts of Al, Si, P and S were on average 6 to 7% larger than all-electron PySCF's, by up to 0.6 eV, and some metals' were off by as large a share or more. A small shift whose initial- and final-state parts nearly cancel can be off by a larger one. A member with unlike atoms of an element gives the sort that its note names. Unless the quantity names an element, that atom can be of another element from one member to the next, as the one that binds comes first. Outside metals each face has its own zero, its vacuum level, so a change of binding energy between faces includes that of their potentials, and spectra wouldn't show it as it stands. Members can differ in their site and coverage, and their own records have the known errors."], "members": [{"member": "Ti(NMe2)4", "note": "3d5/2 of surface Ru bonded to 2 H and 9 Ru; its sort is unchecked against measurements", "r²SCAN": -0.28, "RPBE": -0.27, "PBEsol": -0.27}, {"member": "Mo(NMe2)4", "note": "3d5/2 of surface Ru bonded to 2 H and 9 Ru, and to Mo of the species; its sort is unchecked against measurements", "r²SCAN": 0.02, "RPBE": -0.01, "PBEsol": -0.04}, {"member": "Sn(NMe2)4", "note": "3d5/2 of surface Ru bonded to 2 H and 9 Ru, and to N of the species; its sort is unchecked against measurements"}]}]}